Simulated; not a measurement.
{"formula": "Ho(NO3)3", "space_group": "P2_1/c", "property": "refractive index and optical absorption", "method": {"name": "r²SCAN+rVV10 by independent particles, moved to HSE06's gap, without excitons, local fields, phonons or spin–orbit coupling", "program": "our DFT code", "known_error": "We have no test with 4f electrons held in the core, and in our tests on 54 other crystals with direct gaps over 1.2 eV, it missed the refractive index measured below the gap by 3% on average."}, "notes": ["Local fields would lower the index and the absorption most for light polarised perpendicular to its layers. In our tests on four layered semiconductors, that index less the one within the layers was 0.2 to 0.6 too high, so a large birefringence may be half the real one, and a small one many times too small or of the wrong sign. The 4f electrons of Ho are held in the core, so every transition from or to them is missing, and the real crystal can absorb light below these onsets.", "The nitrate ion also absorbs light near 4.1 eV, by an excitation within the ion, which a band gap leaves out (in water at 303 nm: Holliman et al., 2017, Sci. Rep. 7, 11105).", "The remaining notes are on the crystal's structure and ground state.", "Ho is calculated as trivalent, with its 4f electrons held in the core, so their moment and levels are left out. Its PAW file is pslibrary's, regenerated with an added f projector that was set by agreement with VASP.", "The gap in r²SCAN+rVV10 is usually too narrow, but the 4f levels that are left out, above all Pr's and Tb's, can really lie inside a wide gap, and make the real one narrower still."], "structure": {"cell": {"a": 10.841, "b": 6.059, "c": 9.498, "beta": 92.99}, "sites": [["Ho", "4e", 0.2373, 0.1787, 0.211], ["N", "4e", 0.0084, 0.1115, 0.6725], ["N", "4e", 0.2886, 0.73, 0.1952], ["N", "4e", 0.3841, 0.215, 0.9694], ["O", "4e", 0.0484, 0.2618, 0.0811], ["O", "4e", 0.0793, 0.0688, 0.7785], ["O", "4e", 0.0969, 0.5333, 0.8414], ["O", "4e", 0.2212, 0.6771, 0.6011], ["O", "4e", 0.2649, 0.232, 0.9557], ["O", "4e", 0.314, 0.5308, 0.1875], ["O", "4e", 0.3313, 0.6559, 0.7959], ["O", "4e", 0.4276, 0.1538, 0.0863], ["O", "4e", 0.4442, 0.2388, 0.3683]], "relaxed_in": "r²SCAN+rVV10", "starting_structure": "a calculated one from the Materials Project"}, "values": {"refractive_index_at_long_wavelengths": 1.7, "electronic_permittivity": 2.89, "refractive_index_at_589_nm": 1.73, "refractive_index_at_589_nm_by_polarisation": {"along b": 1.67, "at 35° from a": 1.69, "at 38° from c": 1.81}, "birefringence_at_long_wavelengths": 0.125, "birefringence_at_589_nm": 0.134, "abbe_number": 39, "onset_of_direct_absorption_at_1_per_μm_eV": 5.53, "onset_above_band_gap_eV": 0.17, "onset_of_direct_absorption_at_10_per_μm_eV": 6.16, "direct_absorption_at_589_nm_per_μm": 0, "efficiency_of_an_ideal_solar_cell_0.5_μm_thick_by_direct_absorption_percent": 0.0}, "ground_state": {"method": "r²SCAN+rVV10", "program": "our DFT code", "energy_above_hull_meV_per_atom": 0, "magnetic_order_without_4f_moments": "none"}, "notes_on_the_results": {"notes": ["Every transition is moved up by 1.46 eV, which makes the least direct gap 5.35 eV, as in HSE06. That is also its band gap.", "The transition across r²SCAN+rVV10's least direct gap, at Γ, is forbidden or nearly so: its Kane energy 2|p|²/m is under 0.01 eV. The first transition at that point whose mean Kane energy is 1 eV or more lies 1.08 eV higher.", "Some polarisation reaches 1 per μm at 5.47 eV, and at 5.64 eV all of them do, a spread of 0.18 eV. The first polarisation lies at 3° from c and the last at 25° from a, 59° apart.", "Up to 12 eV, the mean ε₂, smoothed by 0.1 eV, has peaks of 7.1 at 7.0 eV and 1.7 at 9.7 eV.", "The onsets share the error of HSE06's gap. In our tests on crystals other than halides to which it gave 4 to 6 eV, HSE06 missed 14 measured band gaps by 0.4 eV on average, nearly always too narrow, and 28 edges of absorption by as much, either way."]}, "run_times": {"this_property": ["Our DFT code, HSE06 single point with band energies (52 atoms, 12 k-points, bands at 6 k-points): 8.2 min on 16 vCPUs (AMD EPYC).", "Our DFT code, r²SCAN+rVV10 single point with independent-particle optics (52 atoms, 32 k-points, 16-point k-mesh for the optics, 321 bands, k·p interpolation between the k-points): 64 s on 16 vCPUs (AMD EPYC).", "Our DFT code, r²SCAN+rVV10 single point with independent-particle optics (52 atoms, 32 k-points, 1 k-point for the optics, 104 empty bands): 34 s on 16 vCPUs (AMD EPYC).", "Together these used 2.6 vCPU-hours."]}}